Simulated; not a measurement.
{"formula": "ScCuGe", "space_group": "P6_3mc", "property": "band gap", "method": {"name": "HSE06, without phonons or spin–orbit coupling", "program": "dft", "known_error": "In our tests HSE06 closed several narrow gaps, of up to 0.3 eV, and an optical one of 0.75 eV. A zero can also be false where the real crystal has a lower symmetry."}, "values": {"band_gap_eV": 0.0}, "structure": {"cell": {"a": 4.134, "c": 6.603}, "sites": [["Sc", "2a", 0, 0, 0], ["Cu", "2b", "1/3", "2/3", 0.1903], ["Ge", "2b", "1/3", "2/3", 0.7824]], "relaxed_in": "r²SCAN", "starting_structure": "a calculated one from the Alexandria database"}, "ground_state": {"method": "r²SCAN", "program": "dft", "energy_above_hull_meV_per_atom": 0, "band_gap_eV": 0.0, "magnetic_order": "none"}, "run_times": {"this_property": ["HSE06 single point with band energies (6 atoms, 196 k-points, bands at 2 k-points): 38 s on 16 vCPUs (AMD EPYC)."]}}